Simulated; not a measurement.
{"formula": "C11H14AuCl4NOS", "space_group": "P-1", "property": "refractive index and optical absorption", "method": {"name": "r²SCAN+rVV10 by independent particles, moved to HSE06's gap, without excitons, local fields, phonons or spin–orbit coupling", "program": "dft", "known_error": "In our tests on three crystals of molecules or rare-gas atoms the refractive index was 6 to 9% too high, partly because their relaxed cells are denser than the measured ones."}, "notes": ["Local fields, which are strong in a molecule or a molecular ion, would lower the index most along its bonds, and can halve the birefringence, though they hardly changed a carbonate's. If p, d or f levels of Au form a band edge, spin–orbit coupling mixes them, which can brighten a weak or forbidden transition, though not one that parity forbids, and can shrink the spread between polarisations.", "The onsets rest on HSE06's gap, which is too narrow in such crystals, and leave out excitons, which lower a real edge and so take back much of that error, or reverse it. In our two tests, that gap lay 0.3 and 0.4 eV above the measured edge of absorption.", "Coordinates of k are in the reciprocal axes of the conventional cell."], "caution": "Some of these results are doubtful; see the notes after them.", "structure": {"cell": {"a": 7.183, "b": 10.227, "c": 11.746, "alpha": 98.48, "beta": 106.91, "gamma": 105.69}, "sites": [["N", "2i", 0.0422, 0.1867, 0.3359], ["H", "2i", 0.0412, 0.4511, 0.1534], ["H", "2i", 0.0485, 0.7779, 0.7325], ["H", "2i", 0.0847, 0.6858, 0.3276], ["H", "2i", 0.1325, 0.5199, 0.7709], ["H", "2i", 0.1706, 0.2823, 0.8511], ["H", "2i", 0.2031, 0.0482, 0.8568], ["H", "2i", 0.1581, 0.7042, 0.0865], ["H", "2i", 0.2049, 0.3818, 0.4659], ["H", "2i", 0.2043, 0.4851, 1.0052], ["H", "2i", 0.2171, 0.8896, 0.9876], ["H", "2i", 0.3035, 0.8838, 0.5057], ["H", "2i", 0.4124, 0.5765, 0.9639], ["H", "2i", 0.4297, 0.7511, 0.1371], ["H", "2i", 0.4509, 0.8697, 0.9767], ["Au", "2i", 0.4879, 0.2848, 0.2618], ["C", "2i", 0.0331, 0.0484, 0.3214], ["C", "2i", 0.0733, 0.1934, 0.7745], ["C", "2i", 0.0704, 0.7883, 0.3266], ["C", "2i", 0.0939, 0.0634, 0.7787], ["C", "2i", 0.1198, 0.5806, 0.8513], ["C", "2i", 0.1751, 0.0296, 0.4231], ["C", "2i", 0.1791, 0.2705, 0.44], ["C", "2i", 0.1956, 0.8988, 0.4268], ["C", "2i", 0.2648, 0.5764, 0.9726], ["C", "2i", 0.2943, 0.8141, 0.9713], ["C", "2i", 0.2902, 0.7147, 0.0559], ["O", "2i", 0.1857, 0.7259, 0.8471], ["S", "2i", 0.311, 0.188, 0.5312], ["Cl", "2i", 0.2096, 0.1989, 0.0828], ["Cl", "2i", 0.2308, 0.6249, 0.5595], ["Cl", "2i", 0.4708, 0.5073, 0.269], ["Cl", "2i", 0.4989, 0.9388, 0.7441]], "relaxed_in": "r²SCAN+rVV10", "starting_structure": "a measured one from the Crystallography Open Database"}, "values": {"refractive_index_at_long_wavelengths": 1.84, "electronic_permittivity": 3.4, "refractive_index_at_589_nm": 1.91, "refractive_index_at_589_nm_by_polarisation": {"at 35° from a": 1.61, "at 43° from b": 2.01, "at 47° from b": 2.08}, "birefringence_at_long_wavelengths": 0.407, "birefringence_at_589_nm": 0.478, "abbe_number": 15, "onset_of_direct_absorption_at_1_per_μm_eV": 3.06, "onset_above_band_gap_eV": 0.22, "onset_of_direct_absorption_at_10_per_μm_eV": 3.92, "direct_absorption_at_589_nm_per_μm": 0, "efficiency_of_an_ideal_solar_cell_0.5_μm_thick_by_direct_absorption_percent": 4.5}, "ground_state": {"method": "r²SCAN+rVV10", "program": "dft", "energy_above_hull_meV_per_atom": 180, "magnetic_order": "none"}, "notes_on_the_results": {"notes": ["Every transition is moved up by 0.99 eV, which makes the least direct gap 2.86 eV, as in HSE06. The band gap in HSE06 is 2.84 eV, and without phonons nothing is absorbed between the two.", "The transition across r²SCAN+rVV10's least direct gap, at the zone-boundary point k = (0.5, 0, 0), is forbidden or nearly so: its Kane energy 2|p|²/m is under 0.01 eV. The first transition at that point whose mean Kane energy is 1 eV or more lies 2.31 eV higher.", "Some polarisation reaches 1 per μm at 2.90 eV, and at 3.09 eV all of them do, a spread of 0.19 eV. The first polarisation lies at 43° from a and the last at 32° from a, 75° apart. In between, the strongest absorption falls back to 0.91 per μm, at 3.00 eV.", "Up to 10 eV, the mean ε₂, smoothed by 0.1 eV, has 6 peaks, of which the lowest in energy and the most prominent are 0.55 at 3.2 eV, 1.5 at 4.0 eV, 3.8 at 5.6 eV and 2.7 at 6.4 eV.", "Sunlight (AM1.5G) offers 2.8 mA/cm² above the band gap of 2.84 eV, of which a film 500 nm thick on a mirror, with no reflection at its front, absorbs 1.9. With only the radiative loss of a perfect absorber with that gap, a film's efficiency would be 4.5%.", "Spin–orbit coupling, which is left out, widens the least direct gap by 0.06 eV, and may move the onsets by as much.", "The remaining notes are on the crystal's structure and ground state.", "In our tests on crystals of molecules, so narrow a gap in r²SCAN+rVV10 was typically 25 to 40% narrower than HSE06's."]}, "run_times": {"this_property": ["HSE06 single point with band energies (66 atoms, 12 k-points, bands at 6 k-points): 47 s on 32 vCPUs (Intel Xeon).", "r²SCAN+rVV10 single point with independent-particle optics (66 atoms, 24 k-points, 297 bands, k·p interpolation between the k-points): 77 s on 16 vCPUs (Intel Xeon).", "r²SCAN+rVV10 single point with independent-particle optics (66 atoms, 24 k-points, 1 k-point for the optics, 89 empty bands): 77 s on 16 vCPUs (Intel Xeon).", "Together these used 66 vCPU-minutes."]}}